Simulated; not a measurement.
{"material": "amorphous SiO₂/largely crystalline HfO₂ with an oxide layer of 75% Ti and 25% Dy", "family": "dipole layers between amorphous silica and largely crystalline hafnia", "design": {"dopant": "Dy", "codopant": "Ti", "share": 75}, "added_cations_1e14_per_cm2": {"Dy": 1.81, "Ti": 5.44}, "method": "Learned potentials made this structure. NEP89 quenched the two films, and PET-MAD relaxed them, and then, with every mass set to 25 u, melted the middle of the stack at 5000 K, held it at 3200 K for 4.5 ps, cooled it to 1400 K in 9 ps and then to 100 K, and relaxed it. r²SCAN in our DFT code at 500 eV (PAW, Γ point, dipole correction) then relaxed it for up to 12 steps, towards 0.12 eV/Å. Atoms tagged 0 stayed where the potentials put them, and those tagged 2 moved as one body. The undoped stacks' and crystalline oxides' values were calculated beforehand in our DFT code, with the same PAW files. A threshold shift is the vacuum step of a blank, which is the same stack with a layer of HfO₂, less this stack's. The learned potential is poor for open 4f shells, so it melted Y in place of Dy, and only the DFT relaxation tells the two apart. There Dy is trivalent, with its 4f electrons held in the core, so their levels are left out of the gap.", "check_against_measurements": "This method missed its check: for six elements, differences between mean shifts were 0.32 V off, where 0.25 was allowed and predicting no change gives 0.44. That supports a large change's direction, and not its size. The other quantities are unchecked. Measured with Dy alone, in other stacks: about −0.25 V from a 1 nm cap, of which an unknown share reached the interface (Van Elshocht et al., Journal of Vacuum Science and Technology B 27, 209, 2009). Measured with Ti alone, in other stacks: about +0.25 V for 1 nm of its oxide (Maeng et al., Applied Physics Letters 96, 082905, 2010).", "limits": "There is no silicon channel, gate metal or fixed charge, and the layer was put at the interface by hand. The potentials have no explicit long-range electrostatics. PET-MAD's energies favour large dipoles more than r²SCAN's do, so it probably exaggerates differences between layers. The slab's free faces can set its gap. The melt's height is fixed by an assumed volume for each oxide, which the added thickness mostly repeats.", "note": "This is one small glass. Its step scatters from glass to glass by 0.6 to 1.2 V, depending on the layer, so only the mean of many is a prediction. A state's shares are as our DFT code divides it among the atoms, and another division would give other shares.", "caution": "Some of these results are doubtful; see the notes after them.", "zero_of_the_shifts": "The blank only adds HfO₂ to HfO₂, which should shift nothing, yet its vacuum step lies 0.26 ± 0.05 V from that of the stack with no layer, for an unknown cause. So the zero of these shifts is unsure by about that much, and those from the blank were mostly more negative than the measured ones. This layer's mean shift is negative from the blank and positive from the stack with no layer, so the calculation doesn't show which way it moves a threshold.", "threshold_shift_of_all_cells_V": {"mean": -0.011, "standard_error": 0.064, "cells": 127, "mean_from_the_stack_with_no_layer": 0.257}, "r2SCAN": {"vacuum_step_hafnia_less_silica_eV": -1.67, "slab_gap_eV": 3.026, "highest_filled_state_shares": {"O": 0.95, "Si": 0.03, "Hf": 0.0, "Ti": 0.0, "Dy": 0.01}, "lowest_empty_state_shares": {"O": 0.2, "Si": 0.0, "Hf": 0.05, "Ti": 0.75, "Dy": 0.0}, "threshold_shift_V": 0.702, "largest_force_left_eV_per_angstrom": 0.059, "dopants": {"Dy": {"effective_coordination_number": 4.31, "oxygen_bond_angstrom": 2.191, "share_of_its_oxygens_on_Si": 0.5, "share_of_its_oxygens_on_Hf": 0.5}, "Ti": {"effective_coordination_number": 4.71, "oxygen_bond_angstrom": 1.891, "share_of_its_oxygens_on_Si": 0.21, "share_of_its_oxygens_on_Hf": 0.82}}, "Si_O_Si_bridges": 41, "oxygens_on_one_Si": 13, "O_O_bonds": 0}, "structure_from_the_learned_potentials": {"cell_angstrom": [10.5, 10.5, 29.0], "elements": "O O O Si O O Si O O Si Si Si O O Si Si O Si O Si O Si Si Si O O Si O Si O O O Si Si O O Si O O Si O O Si O O O O O O O O O O Si O Si Si O O Si O O O O O O O O Si O O O O Hf Hf O O O O O O O O Hf Hf O O Hf O O O Hf O O O O Hf Hf O O O O Hf O Hf O O O Hf O Hf Hf O O O O O Hf Hf Hf O O O Hf Hf O O Hf O Hf O O O Hf O Hf O O O O Hf O Hf O O Ti O O O O O Ti Ti O Dy O Ti Ti O O O O O O O Ti Dy", "tags": "01101111001111000100001000001101110101111011110100001100111001111000101021211221222121121211111111222211122221221211122112212211122222112112221111111111111111111111111", "positions_angstrom": [[9.99, 1.163, 5.318], [7.499, 0.204, 11.052], [1.683, 0.462, 14.259], [6.334, 0.602, 7.108], [10.252, 8.342, 9.27], [2.167, 7.396, 14.452], [3.613, 8.052, 14.05], [4.033, 9.126, 15.128], [8.33, 4.993, 7.811], [7.31, 4.896, 9.075], [9.796, 2.175, 9.116], [3.754, 7.532, 9.238], [9.662, 0.655, 9.71], [9.485, 1.507, 15.794], [10.016, 8.405, 7.699], [2.273, 7.023, 6.928], [2.165, 5.665, 6.03], [5.977, 6.789, 10.865], [5.89, 4.426, 8.394], [10.462, 2.546, 6.107], [2.137, 4.033, 8.1], [7.879, 7.685, 5.885], [2.271, 4.053, 12.302], [8.198, 4.75, 6.194], [9.816, 9.944, 7.198], [5.176, 10.099, 6.556], [4.969, 8.501, 6.778], [7.59, 0.715, 6.09], [7.41, 4.307, 12.025], [4.122, 1.128, 13.289], [8.616, 7.689, 7.322], [1.972, 2.494, 12.569], [4.968, 5.311, 13.346], [10.438, 7.357, 10.555], [2.608, 6.528, 8.453], [6.968, 6.392, 9.669], [9.007, 10.452, 5.873], [4.643, 6.766, 13.902], [2.296, 4.38, 10.727], [7.967, 0.696, 9.625], [2.119, 0.06, 11.693], [3.49, 7.952, 6.334], [8.664, 5.745, 14.413], [1.188, 7.955, 11.442], [8.134, 2.278, 9.043], [9.159, 7.596, 11.503], [8.546, 9.016, 5.121], [7.82, 4.245, 10.483], [6.987, 0.029, 8.473], [0.841, 7.789, 6.978], [8.214, 6.169, 5.351], [1.482, 3.083, 5.747], [4.443, 6.611, 10.374], [2.542, 1.028, 12.938], [6.249, 7.796, 6.04], [5.566, 3.624, 6.996], [1.24, 4.489, 9.51], [6.254, 8.079, 11.696], [3.046, 8.819, 9.908], [2.477, 4.132, 6.515], [10.492, 2.224, 7.69], [8.491, 5.035, 12.966], [3.484, 8.595, 12.54], [0.37, 5.881, 9.857], [3.792, 4.424, 12.751], [5.664, 2.043, 7.308], [4.088, 3.887, 6.367], [4.992, 8.235, 8.367], [2.418, 8.99, 11.399], [6.736, 4.058, 5.947], [0.117, 3.333, 9.875], [9.41, 3.754, 5.764], [3.577, 0.383, 21.865], [4.062, 0.301, 19.762], [2.165, 5.639, 22.35], [2.23, 3.964, 18.368], [7.703, 5.627, 20.206], [8.786, 2.141, 23.829], [8.788, 9.137, 23.831], [10.133, 5.532, 19.603], [1.05, 0.39, 22.064], [6.301, 3.891, 22.065], [0.728, 9.14, 23.876], [5.821, 2.007, 14.051], [10.081, 0.389, 23.457], [1.484, 1.451, 16.681], [5.451, 6.141, 16.77], [2.166, 9.139, 22.35], [7.894, 0.855, 18.012], [8.786, 5.641, 23.832], [2.471, 2.048, 20.128], [8.877, 3.864, 19.663], [7.589, 2.132, 20.196], [2.792, 10.49, 18.215], [10.126, 2.244, 20.037], [2.585, 7.44, 18.325], [3.946, 7.329, 19.844], [7.702, 0.196, 15.99], [8.829, 7.384, 21.872], [3.536, 9.137, 23.823], [8.829, 0.385, 21.874], [0.727, 2.14, 23.878], [10.045, 7.815, 16.458], [1.035, 9.245, 16.593], [4.584, 4.324, 16.241], [6.302, 0.392, 22.064], [3.576, 3.887, 21.867], [1.048, 3.889, 22.062], [4.829, 7.389, 23.452], [2.411, 5.675, 20.278], [7.417, 9.141, 22.357], [2.164, 2.141, 22.349], [0.021, 7.847, 18.594], [5.975, 2.14, 23.878], [8.301, 7.219, 17.528], [7.039, 2.214, 15.843], [5.056, 2.15, 20.095], [4.829, 0.389, 23.45], [10.081, 3.889, 23.456], [3.833, 3.928, 19.754], [4.945, 3.511, 18.041], [1.051, 7.389, 22.064], [6.302, 7.391, 22.066], [1.305, 5.789, 18.543], [4.829, 3.889, 23.451], [5.976, 5.639, 23.879], [2.846, 4.936, 15.591], [1.094, 2.115, 18.616], [8.14, 9.11, 20.097], [7.416, 2.141, 22.356], [3.534, 2.138, 23.82], [3.536, 5.641, 23.821], [0.729, 5.638, 23.876], [10.081, 7.389, 23.456], [5.681, 4.403, 14.476], [8.785, 7.217, 19.666], [3.578, 7.385, 21.865], [4.888, 5.63, 19.74], [2.314, 9.139, 20.267], [8.826, 3.888, 21.874], [7.416, 5.64, 22.358], [5.976, 9.142, 23.878], [8.908, 0.5, 19.731], [9.292, 9.483, 15.463], [6.811, 2.948, 12.573], [1.449, 5.827, 14.83], [5.207, 0.783, 17.979], [4.961, 9.037, 19.82], [7.495, 6.843, 14.747], [1.261, 4.913, 13.23], [4.44, 2.371, 15.573], [6.743, 7.306, 16.396], [8.629, 3.099, 16.579], [6.086, 5.46, 12.044], [7.872, 9.144, 12.397], [10.001, 6.659, 14.615], [6.234, 2.156, 18.616], [0.471, 0.362, 15.653], [6.887, 0.278, 14.12], [6.56, 9.079, 16.449], [8.724, 4.548, 15.517], [7.572, 3.599, 18.084], [0.21, 0.092, 18.857], [0.717, 6.132, 16.635], [10.072, 3.39, 17.83], [1.508, 9.16, 18.61], [3.642, 0.427, 16.21]]}, "structure_after_r2SCAN": {"cell_angstrom": [10.5, 10.5, 29.0], "elements": "O O O Si O O Si O O Si Si Si O O Si Si O Si O Si O Si Si Si O O Si O Si O O O Si Si O O Si O O Si O O Si O O O O O O O O O O Si O Si Si O O Si O O O O O O O O Si O O O O Hf Hf O O O O O O O O Hf Hf O O Hf O O O Hf O O O O Hf Hf O O O O Hf O Hf O O O Hf O Hf Hf O O O O O Hf Hf Hf O O O Hf Hf O O Hf O Hf O O O Hf O Hf O O O O Hf O Hf O O Ti O O O O O Ti Ti O Dy O Ti Ti O O O O O O O Ti Dy", "tags": "01101111001111000100001000001101110101111011110100001100111001111000101021211221222121121211111111222211122221221211122112212211122222112112221111111111111111111111111", "positions_angstrom": [[9.99, 1.163, 5.318], [7.529, 0.106, 11.03], [1.936, 0.225, 14.239], [6.334, 0.602, 7.108], [10.264, 8.273, 9.268], [2.304, 7.097, 14.496], [3.714, 7.781, 14.023], [4.196, 8.861, 15.064], [8.33, 4.993, 7.811], [7.31, 4.896, 9.075], [9.826, 2.102, 9.124], [3.793, 7.467, 9.227], [9.689, 0.573, 9.695], [9.653, 1.15, 15.651], [10.016, 8.405, 7.699], [2.273, 7.023, 6.928], [2.165, 5.665, 6.03], [5.996, 6.681, 10.891], [5.89, 4.426, 8.394], [10.462, 2.546, 6.107], [2.137, 4.033, 8.1], [7.879, 7.685, 5.885], [2.38, 3.842, 12.251], [8.198, 4.75, 6.194], [9.816, 9.944, 7.198], [5.176, 10.099, 6.556], [4.969, 8.501, 6.778], [7.59, 0.715, 6.09], [7.499, 4.138, 11.952], [4.296, 0.882, 13.104], [8.616, 7.689, 7.322], [2.13, 2.274, 12.494], [5.081, 5.071, 13.299], [10.445, 7.229, 10.51], [2.608, 6.528, 8.453], [6.998, 6.378, 9.681], [9.007, 10.452, 5.873], [4.757, 6.515, 13.873], [2.34, 4.282, 10.708], [7.995, 0.637, 9.615], [2.132, -0.154, 11.695], [3.49, 7.952, 6.334], [8.839, 5.434, 14.347], [1.199, 7.761, 11.423], [8.168, 2.215, 9.062], [9.169, 7.426, 11.462], [8.546, 9.016, 5.121], [7.886, 4.196, 10.414], [6.987, 0.029, 8.473], [0.841, 7.789, 6.978], [8.214, 6.169, 5.351], [1.482, 3.083, 5.747], [4.484, 6.511, 10.343], [2.695, 0.813, 12.866], [6.249, 7.796, 6.04], [5.566, 3.624, 6.996], [1.257, 4.397, 9.512], [6.243, 7.939, 11.776], [3.075, 8.717, 9.93], [2.477, 4.132, 6.515], [10.492, 2.224, 7.69], [8.631, 4.787, 12.884], [3.489, 8.334, 12.533], [0.378, 5.775, 9.801], [3.906, 4.21, 12.677], [5.664, 2.043, 7.308], [4.088, 3.887, 6.367], [4.992, 8.235, 8.367], [2.432, 8.785, 11.406], [6.736, 4.058, 5.947], [0.172, 3.218, 9.916], [9.41, 3.754, 5.764], [3.806, -0.053, 21.747], [4.27, -0.119, 19.643], [2.393, 5.204, 22.232], [2.402, 3.545, 18.279], [7.912, 5.198, 20.089], [9.014, 1.705, 23.711], [9.016, 8.701, 23.713], [10.328, 5.11, 19.484], [1.278, -0.046, 21.946], [6.529, 3.456, 21.947], [0.956, 8.705, 23.758], [5.98, 1.714, 13.904], [10.31, -0.046, 23.339], [1.62, 1.073, 16.623], [5.61, 5.794, 16.735], [2.394, 8.704, 22.232], [8.095, 0.451, 17.884], [9.015, 5.206, 23.714], [2.683, 1.625, 20.026], [9.06, 3.447, 19.546], [7.791, 1.705, 20.078], [2.98, 10.109, 18.113], [10.315, 1.826, 19.952], [2.768, 7.032, 18.196], [4.14, 6.917, 19.714], [7.856, -0.16, 15.877], [9.057, 6.948, 21.754], [3.764, 8.702, 23.705], [9.058, -0.051, 21.756], [0.956, 1.705, 23.76], [10.202, 7.471, 16.381], [1.193, 8.892, 16.508], [4.774, 3.983, 16.162], [6.53, -0.044, 21.946], [3.805, 3.451, 21.749], [1.277, 3.454, 21.944], [5.058, 6.954, 23.334], [2.616, 5.265, 20.16], [7.646, 8.705, 22.239], [2.392, 1.705, 22.231], [0.217, 7.455, 18.513], [6.204, 1.704, 23.76], [8.475, 6.854, 17.45], [7.217, 1.881, 15.728], [5.264, 1.735, 19.987], [5.057, -0.047, 23.332], [10.31, 3.453, 23.338], [4.028, 3.515, 19.645], [5.117, 3.102, 17.931], [1.279, 6.953, 21.946], [6.531, 6.956, 21.948], [1.496, 5.376, 18.438], [5.058, 3.454, 23.333], [6.204, 5.204, 23.761], [3.027, 4.603, 15.57], [1.267, 1.71, 18.555], [8.338, 8.688, 20.0], [7.644, 1.705, 22.238], [3.763, 1.702, 23.702], [3.764, 5.205, 23.703], [0.957, 5.203, 23.758], [10.31, 6.953, 23.338], [5.818, 4.13, 14.386], [8.988, 6.796, 19.555], [3.807, 6.95, 21.747], [5.078, 5.214, 19.629], [2.54, 8.714, 20.148], [9.055, 3.452, 21.756], [7.645, 5.205, 22.24], [6.204, 8.706, 23.76], [9.092, 0.073, 19.614], [9.454, 9.139, 15.39], [6.923, 2.748, 12.448], [1.619, 5.497, 14.821], [5.392, 0.394, 17.841], [5.169, 8.619, 19.678], [7.639, 6.472, 14.726], [1.36, 4.621, 13.231], [4.625, 2.047, 15.436], [6.902, 6.961, 16.349], [8.807, 2.737, 16.457], [6.177, 5.294, 12.008], [7.92, 9.009, 12.32], [10.158, 6.359, 14.553], [6.419, 1.755, 18.496], [0.63, 0.014, 15.556], [7.039, -0.022, 14.006], [6.727, 8.734, 16.342], [8.928, 4.198, 15.408], [7.744, 3.198, 17.97], [0.403, -0.325, 18.788], [0.825, 5.742, 16.569], [10.236, 2.968, 17.731], [1.716, 8.756, 18.488], [3.761, 0.146, 16.11]]}, "notes_on_the_results": {"known_limit": "Where our DFT code holds a lanthanide's 4f shell in the core, it uses pslibrary's PAW files with an added f projector. That projector was set by agreement with VASP, so a repeat in VASP isn't wholly independent. "}, "run_times": ["melt and quench of 2 cells with the learned potential PET-MAD, 64 runs (167 atoms): 2,048 to 5,146 s each on 4 vCPUs (AMD EPYC, Intel Xeon).", "r²SCAN relaxation in our DFT code, 127 runs (167 atoms): 100 to 1,174 s each on 16 vCPUs (AMD EPYC, Intel Xeon).", "HSE06 single point in our DFT code, 4 runs (167 atoms): 507 to 1,115 s each on 16 vCPUs (AMD EPYC, Intel Xeon)."]}